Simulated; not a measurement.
{"formula": "La3ScS6", "space_group": "Pnnm", "property": "large polarons", "method": {"name": "r²SCAN, by Fröhlich's model and Feynman's solution of it, from the band masses, the Born charges and the vibrations at Γ", "program": "dft", "known_error": "In our tests on six simple semiconductors and halides, the electrons' coupling lay within 20% of the value that follows from measurements in five (listed by Devreese, arXiv:cond-mat/0004497) and was half of it in CuCl (whose measured phonon we took from memory), and holes, edges of d or f bands and compounds of Pb, Bi or Po weren't tested."}, "notes": ["Masses are in electron masses, at the polar phonons' energy from each band edge, and α is the Fröhlich coupling. The model leaves out short-range forces, which can trap a carrier whatever its α."], "caution": "Some of these results are doubtful; see the notes after them.", "structure": {"cell": {"a": 14.071, "b": 16.805, "c": 4.009}, "sites": [["La", "4g", 0.2466, 0.1012, 0], ["La", "4g", 0.3177, 0.8511, 0], ["La", "4g", 0.453, 0.2834, 0], ["Sc", "2a", 0, 0, 0], ["Sc", "2c", 0, 0.5, 0], ["S", "4g", 0.1046, 0.2468, 0], ["S", "4g", 0.1221, 0.894, 0], ["S", "4g", 0.1818, 0.4794, 0], ["S", "4g", 0.1851, 0.7111, 0], ["S", "4g", 0.4118, 0.5741, 0], ["S", "4g", 0.4791, 0.1008, 0]], "relaxed_in": "r²SCAN", "starting_structure": "a guess, made by putting other elements into another crystal's structure, and relaxing or resizing it with learned potentials"}, "values": {"electron_frohlich_coupling": 1.35, "electron_polaron_binding_meV": 49, "electron_polaron_mass_m_e": 0.68, "hole_frohlich_coupling": 1.5, "hole_polaron_binding_meV": 55, "hole_polaron_mass_m_e": 0.8, "mean_longitudinal_polar_phonon_meV": 36}, "ground_state": {"method": "r²SCAN", "program": "dft", "energy_above_hull_meV_per_atom": 2, "magnetic_order": "none"}, "notes_on_the_results": {"notes": ["ε∞ is 7.09 and ε₀ is 20.7, and 1/ε∞ − 1/ε₀, as a mean over directions, is 0.0927. The longitudinal polar modes that screen most lie between 28 and 48 meV.", "Electrons, at Γ: the conductivity mass is 0.53, and α uses ⟨√m⟩² = 0.54. Summed over the polar modes, α is 1.35, and with a mean phonon of 36 meV the length √(ħ/2mω) is 14.0 Å. The polaron is bound by 49.2 meV, and its mass is 0.68.", "Holes, at Γ: the conductivity mass is 0.58, and α uses ⟨√m⟩² = 0.66. Summed over the polar modes, α is 1.50, and with a mean phonon of 36 meV the length √(ħ/2mω) is 12.6 Å. The polaron is bound by 54.8 meV, and its mass is 0.80. With the band's anisotropy, the coupling is taken to add to the polaron's mass as α = 1.76 would in a round band. By direction and band, the masses run from about 0.29 to 1.3 or more, so one mass stands for them only roughly.", "With so narrow a calculated gap, ε∞ and a light band's mass can be far off, and the polarons' values with them.", "The remaining notes are on the crystal's structure and ground state.", "Learned potentials relaxed some other structures of this formula and put them higher, and DFT didn't calculate them, so one may still be lower.", "At its size, the gap in r²SCAN is typically 20 to 40% too narrow, by our tests, and can be under half the real one."]}, "run_times": {"this_property": ["r²SCAN DFPT Γ-point phonons, permittivity and Born charges with their ground state (40 atoms, 28 k-points, further k-points of its own for the field's response): 9.3 min on 16 vCPUs (Intel Xeon).", "r²SCAN single point with band energies (40 atoms, 28 k-points, bands at 56 k-points): 61 s on 16 vCPUs (Intel Xeon).", "Together these used 2.7 vCPU-hours."]}}